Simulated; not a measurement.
{"formula": "Sc4GeAs3", "space_group": "Pm-3m", "property": "orbital make-up of the electronic states", "method": {"name": "r²SCAN, with Löwdin's projections of the states", "program": "our DFT code", "known_error": "In our tests on 61 crystals, our DFT code and VASP agreed within 0.05 eV on a centre and 1 point on a share nine times in ten, but another choice of orbitals often changes a share by 10 to 60% of itself, and typically moves a centre by 0.1 eV, or by 0.3 for an early metal's d and 0.7 for a metal's p."}, "notes": ["Our DFT code projects the states on free atoms' orbitals, made orthogonal by Löwdin's method, and our own script averages over energy, so counts and shares are approximate.", "A shell's centre is the mean energy of the middle 80% of its filled states, over all its element's atoms, and its marks are the means around their 10% and 90% points. Its count includes its share of the bonds, so a formally empty shell has one too.", "Energies are from the Fermi level, and states are counted down to −17 eV. A shell may have gaps between its marks, so its centre is a mean and needn't be a level. Weight in a distant band can pull a mark far out, and the centre too.", "Densities of states are of both spins, and are converged to about 5%, except beside narrow peaks and in dips. Those at the Fermi level are averaged over about 0.1 eV, so beside a steep edge they take in its tail.", "The rest of the states lies in shells that aren't named, such as most elements' outer s, or in no orbital, as between the atoms. Most metals' empty p shells aren't projected on, so their neighbours' counts and shares take in part of that weight.", "The d shell of Sc is wide enough to take in part of the neighbours' states, so its weight in the filled states and at the Fermi level can be too high."], "values": {"filled_shells": {"Sc 3d": {"electrons_per_atom": 1.8, "centre_eV": -1.88, "lower_mark_eV": null, "upper_mark_eV": -0.5}, "Ge 4s": {"electrons_per_atom": 1.5, "centre_eV": -7.89, "lower_mark_eV": -8.0, "upper_mark_eV": -6.3}, "Ge 4p": {"electrons_per_atom": 3.2, "centre_eV": -1.4, "lower_mark_eV": -3.5, "upper_mark_eV": -0.4}, "As 4s": {"electrons_per_atom": 1.6, "centre_eV": -10.38, "lower_mark_eV": -11.0, "upper_mark_eV": -9.3}, "As 4p": {"electrons_per_atom": 4.0, "centre_eV": -2.28, "lower_mark_eV": -3.7, "upper_mark_eV": -0.9}}, "states_at_the_fermi_level_per_eV_per_atom": 0.26, "mean_states_per_eV_per_atom_in_ranges_from_the_fermi_level": {"−1.5 to 0 eV": 0.71, "−0.3 to 0 eV": 0.3, "0 to 0.3 eV": 0.25, "0 to 1.5 eV": 0.2}, "shares_at_the_fermi_level_percent": {"Sc 3d": 43, "Ge 4p": 34, "As 4p": 20, "the rest": 2}, "states_at_the_fermi_level_per_eV_per_atom_of_its_element": {"Sc 3d": 0.22, "Ge 4s": 0.005, "Ge 4p": 0.71, "As 4s": 0.002, "As 4p": 0.14}}, "structure": {"cell": {"a": 5.486}, "sites": [["Sc", "1a", 0, 0, 0], ["Sc", "3c", 0, 0.5, 0.5], ["Ge", "1b", 0.5, 0.5, 0.5], ["As", "3d", 0.5, 0, 0]], "relaxed_in": "r²SCAN", "starting_structure": "a calculated one from the Alexandria database"}, "ground_state": {"method": "r²SCAN", "program": "our DFT code", "energy_above_hull_meV_per_atom": 72, "magnetic_order": "none"}, "notes_on_the_results": {"notes": ["Part of Sc 3d lies far down, among the s bands, which pull its lower mark down to −6.6 eV, so that isn't given as a value.", "Within 1.5 eV of the Fermi level the density of states, per eV and atom and averaged over about 0.1 eV, is highest (1.16) at −0.90 eV. It stays above half of that from −2.38 to −0.53 eV, which reaches beyond those 1.5 eV. Within 1.5 eV of the Fermi level it is lowest (0.10) at +0.60 eV."]}, "run_times": {"this_property": ["Our DFT code, r²SCAN single point with density of states (8 atoms, 7×7×7 k-mesh, 12×12×12 k-mesh for the density of states): 23 s on 4 vCPUs (AMD EPYC)."]}}